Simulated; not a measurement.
{"formula": "Ca3V2O8", "space_group": "C2/m", "property": "phonon spectrum", "method": {"name": "harmonic phonons by finite displacements in r²SCAN", "program": "Our DFT code for the forces and phonopy 4.13 for the dynamical matrices, with our own scripts for the force constants, their interpolation and the sums", "known_error": "In our tests of r²SCAN, 11 of 136 crystals with a measured structure had an imaginary mode, and in 7 crystals whose lowest mode was at 20i to 73i cm⁻¹, VASP's lay within 9 cm⁻¹ of it. Those tests had phonopy's usual interpolation, and not this one, which hasn't been tested against measurement. It's least sure for the softest sound waves, which it can make too stiff or too soft, above all in layers, chains or molecules."}, "notes": ["The force constants are from frozen waves at 6 distinct wavevectors, on a superlattice that is at least 10 Å across.", "The LO–TO splitting is from Born charges and ε∞ found by perturbation theory in our DFT code with r²SCAN.", "The optical frequencies at Γ are without the shift of the longitudinal modes.", "The zone's boundary is listed only where a wave doubles the cell.", "A negative frequency is an imaginary one.", "Wavevectors q are in the reciprocal axes of the conventional cell.", "The remaining notes are on the crystal's structure and ground state.", "In our tests on thirteen oxides of pentavalent V, the gap in r²SCAN was from 13% narrower than the measured one to 30% wider, and more often wider."], "caution": "Some of these results are doubtful; see the notes after them.", "values": {"has_imaginary_modes": true, "most_imaginary_frequency_cm-1": -80, "most_imaginary_at": "q = (0, 0, 1/2)", "highest_frequency_cm-1": 1011, "optical_frequencies_at_gamma_cm-1": [-54, 46, 47, 63, 131, 134, 139, 141, 143, 158, 176, 176, 191, 219, 237, 244, 293, 297, 326, 333, 355, 364, 381, 383, 396, 404, 407, 456, 784, 786, 788, 801, 853, 877, 907, 932], "highest_longitudinal_frequency_at_gamma_cm-1": 1011, "frequencies_at_zone_boundary_cm-1": {"q = (0, 0, 1/2)": [-80, -38, -18, 29, 70, 79, 87, 108, 129, 146, 161, 167, 181, 182, 190, 215, 215, 220, 228, 268, 308, 346, 348, 354, 376, 376, 386, 403, 405, 442, 473, 783, 783, 791, 806, 881, 891, 901, 1009], "q = (1, 0, 1/2)": [-64, 15, 59, 86, 87, 104, 112, 138, 150, 160, 172, 179, 189, 198, 207, 216, 235, 246, 253, 274, 291, 315, 316, 343, 354, 372, 387, 393, 403, 413, 449, 786, 806, 821, 841, 873, 880, 917, 937], "q = (1/2, 1/2, 1/2)": [-48, 75, 77, 94, 96, 115, 125, 128, 155, 162, 169, 184, 191, 206, 217, 224, 242, 248, 257, 273, 278, 309, 328, 340, 344, 356, 388, 399, 402, 405, 434, 784, 795, 832, 844, 876, 887, 935, 940], "q = (1, 0, 0)": [-41, -38, 57, 96, 96, 108, 132, 142, 146, 167, 169, 179, 195, 196, 204, 211, 224, 233, 250, 283, 291, 327, 331, 346, 359, 361, 365, 390, 404, 408, 443, 785, 807, 818, 835, 884, 891, 922, 942], "q = (1/2, 1/2, 0)": [-19, 56, 68, 90, 108, 119, 137, 143, 146, 151, 165, 168, 192, 207, 220, 222, 233, 251, 257, 271, 290, 301, 321, 331, 354, 358, 383, 387, 419, 432, 434, 784, 793, 833, 835, 865, 899, 917, 943]}, "dispersion_cm-1": {"(ζ, 0, 0)": {"ζ = 0": [-54, 0, 0, 0, 47, 63, 70, 131, 134, 139, 141, 158, 166, 176, 191, 219, 237, 238, 247, 293, 317, 326, 333, 364, 364, 382, 389, 396, 404, 407, 456, 786, 788, 801, 828, 877, 897, 907, 959], "ζ = 1/2*": [-37, 32, 43, 59, 85, 90, 102, 134, 143, 153, 157, 160, 168, 199, 204, 215, 220, 229, 256, 283, 302, 330, 331, 356, 363, 375, 383, 388, 404, 407, 450, 787, 802, 804, 833, 876, 893, 913, 953], "ζ = 1": [-41, -38, 57, 96, 96, 108, 132, 142, 146, 167, 169, 179, 195, 196, 204, 211, 224, 233, 250, 283, 291, 327, 331, 346, 359, 361, 365, 390, 404, 408, 443, 785, 807, 818, 835, 884, 891, 922, 942]}, "(0, ζ, 0)": {"ζ = 0": [-54, 0, 0, 0, 46, 58, 93, 131, 134, 141, 143, 158, 176, 176, 191, 206, 219, 244, 293, 297, 303, 326, 333, 355, 364, 381, 383, 397, 404, 407, 456, 784, 786, 788, 853, 877, 907, 926, 932], "ζ = 1/2*": [23, 77, 81, 95, 100, 115, 120, 134, 158, 158, 170, 178, 181, 185, 210, 212, 250, 255, 256, 276, 289, 313, 317, 335, 360, 369, 376, 394, 398, 426, 434, 787, 789, 835, 845, 862, 905, 915, 938], "ζ = 1": [-41, -38, 57, 96, 96, 108, 132, 142, 146, 167, 169, 179, 195, 196, 204, 211, 224, 233, 250, 283, 291, 327, 331, 346, 359, 361, 365, 390, 404, 408, 443, 785, 807, 818, 835, 884, 891, 922, 942]}, "(0, 0, ζ)": {"ζ = 0": [-54, 0, 0, 0, 46, 47, 63, 131, 134, 139, 141, 143, 158, 176, 181, 191, 219, 237, 252, 293, 326, 331, 333, 364, 369, 383, 396, 404, 407, 437, 456, 786, 786, 788, 801, 877, 883, 907, 1011], "ζ = 1/4*": [-69, -8, 25, 41, 49, 60, 100, 115, 120, 136, 142, 164, 165, 176, 185, 196, 219, 227, 254, 276, 324, 335, 340, 360, 370, 379, 392, 404, 407, 437, 467, 784, 785, 789, 804, 877, 887, 905, 1010], "ζ = 1/2": [-80, -38, -18, 29, 70, 79, 87, 108, 129, 146, 161, 167, 181, 182, 190, 215, 215, 220, 228, 268, 308, 346, 348, 354, 376, 376, 386, 403, 405, 442, 473, 783, 783, 791, 806, 881, 891, 901, 1009]}}, "density_of_states": {"bin_width_cm-1": 100, "percent_of_modes": [11, 24, 17, 19, 8, 0, 0, 5, 10, 5, 0], "percent_imaginary": 2.0}, "mean_frequency_cm-1": null, "zero_point_energy_meV_per_atom": null, "vibrational_entropy_J_per_K_mol_atoms": null, "isochoric_heat_capacity_J_per_K_mol_atoms": null}, "structure": {"cell": {"a": 9.819, "b": 5.498, "c": 6.838, "beta": 114.37}, "sites": [["Ca", "2a", 0, 0, 0], ["Ca", "4i", 0.1763, 0, 0.5851], ["V", "4i", 0.3943, 0, 0.2079], ["O", "4i", 0.2577, 0, 0.3055], ["O", "4i", 0.3177, 0, 0.9387], ["O", "8j", -0.0013, 0.2407, 0.2947]], "relaxed_in": "r²SCAN", "starting_structure": "a calculated one from the Materials Project"}, "ground_state": {"method": "r²SCAN", "program": "our DFT code", "energy_above_hull_meV_per_atom": 0, "magnetic_order": "none"}, "notes_on_the_results": {"notes": ["For the interpolation, each force constant, apart from the dipoles' part, which is summed by Ewald's method, is shared among its pair's periodic images, with weights that fall as the seventh power of their distance, and the shares are then adjusted to meet Born and Huang's conditions of rotational invariance and zero stress. That leaves the modes at the superlattice's own wavevectors as they were calculated.", "There are imaginary modes at 6 of the 6 wavevectors that were calculated. The lowest calculated mode is 80i cm⁻¹ at q = (0, 0, 1/2). It has 80% of its kinetic energy on O and 15% on Ca, and moves the atoms mostly along b. O moves furthest. So the crystal would distort at 0 K, unless zero-point motion prevents it. Heat can make such a structure stable, which harmonic phonons can't show.", "The sums over the modes don't count as values, since they need every mode to be real. With every imaginary mode, which is 2.0% of all, taken as a real one of the same size, the sums over the zone give a mean frequency of 360 cm⁻¹, a zero-point energy of 66.9 meV per atom, and at 298 K an entropy of 23.1 and a heat capacity of 19.0 J/(K·mol of atoms). The lowest gap in the spectrum runs from 473 to 783 cm⁻¹.", "The dispersion's lines are in the reciprocal axes of the conventional cell, and run from Γ up to the wave that doubles the primitive cell. A point with * is interpolated, which is least sure for the lowest branches, and can make a real mode imaginary, or an imaginary one real. At ζ = 0 the longitudinal modes have their shift for that direction."]}, "run_times": {"this_property": ["Our DFT code, r²SCAN single point, 27 runs (13 atoms, 96 k-points): 15 to 40 s each on 4 vCPUs, summing to 11 min.", "Our DFT code, r²SCAN single point, 81 runs (26 atoms, 48 k-points): 10 to 68 s each on 16 vCPUs, summing to 28 min.", "Our DFT code, r²SCAN DFPT permittivity and Born charges with their ground state (13 atoms, 60 k-points): 95 s on 16 vCPUs (Intel Xeon).", "phonopy, phonon spectrum and thermal properties from given force constants (13 atoms): 5 s on 4 vCPUs (AMD EPYC).", "phonopy, phonon spectrum and thermal properties from given force constants (13 atoms): 88 s on 1 vCPU (Intel Xeon).", "phonopy, phonon density of states from given force constants (13 atoms): 26 s on 1 vCPU (Intel Xeon).", "phonopy, phonon dispersion from given force constants (13 atoms): 1 s on 1 vCPU (Intel Xeon).", "Together these used 8.7 vCPU-hours."]}}